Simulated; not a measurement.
{"formula": "Ba5Sb3F", "space_group": "I4/mcm", "property": "electric field gradients and quadrupole couplings", "method": {"name": "r²SCAN+rVV10", "program": "dft", "known_error": "In our tests on 74 crystals, 83 quadrupole couplings of various elements lay typically 10% from the measured ones, and within 25% four times in five, though small ones can be far off."}, "notes": ["The gradients are for atoms at rest. Vzz is the tensor's principal value of largest size. A coupling is the size of eQVzz/h, for the isotope's tabulated quadrupole moment Q (Stone, IAEA, INDC(NDS)-0833, 2021). A site's number counts its element's sites in the structure's order.", "Spin–orbit coupling is left out, which can move the gradients at and beside Sb. In our tests it moved some heavy elements' by next to nothing, and Bi's in Bi₂Se₃ by over half.", "The remaining notes are on the crystal's structure and ground state.", "Without spin–orbit coupling, a narrow gap in r²SCAN+rVV10 of a compound of Sb, Te, Hg or Tl can be too wide as well as too narrow.", "With spin–orbit coupling a gap in r²SCAN+rVV10 is usually too narrow, so it needn't be nearer the real one than the gap without."], "values": {"sites": {"Ba1": {"Vzz_1e21_V_per_m2": 7.43, "asymmetry": 0.0, "isotope": "137Ba", "quadrupole_coupling_size_MHz": 42.4, "highest_NQR_line_MHz": 21.2}, "Ba2": {"Vzz_1e21_V_per_m2": -10.3, "asymmetry": 0.38, "isotope": "137Ba", "quadrupole_coupling_size_MHz": 58.5, "highest_NQR_line_MHz": 30.0}, "Sb1": {"Vzz_1e21_V_per_m2": -4.34, "asymmetry": 0.0, "Vzz_axis": "along c (towards a neighbouring Ba)", "isotope": "121Sb", "quadrupole_coupling_size_MHz": 57.0, "highest_NQR_line_MHz": 17.1}, "Sb2": {"Vzz_1e21_V_per_m2": -3.81, "asymmetry": 0.71, "Vzz_axis": "at right angles to c", "isotope": "121Sb", "quadrupole_coupling_size_MHz": 50.1, "highest_NQR_line_MHz": 13.9}, "F": {"Vzz_1e21_V_per_m2": 0.049, "asymmetry": 0.0}}}, "structure": {"cell": {"a": 9.401, "c": 15.391}, "sites": [["Ba", "4c", 0, 0, 0], ["Ba", "16l", 0.1532, 0.6532, 0.1426], ["Sb", "4a", 0, 0, 0.25], ["Sb", "8h", 0.3488, 0.8488, 0], ["F", "4b", 0, 0.5, 0.25]], "relaxed_in": "r²SCAN+rVV10", "starting_structure": "a guess, made by putting other elements into another crystal's structure, and relaxing or resizing it with learned potentials"}, "ground_state": {"method": "r²SCAN+rVV10", "program": "dft", "energy_above_hull_meV_per_atom": 0, "magnetic_order": "none"}, "notes_on_the_results": {"notes": ["By Löwdin's projections, Sb1's p orbital along the axis of Vzz holds 1.36 electrons, and the two across it 1.35 each on average; Sb2's p orbital along the axis of Vzz holds 1.31 electrons, and the two across it 1.33 each on average. These counts move charge from anions to cations, so they compare only between sites with like neighbours, and to about 0.03 electron. In our tests an imbalance of under 0.2 electron followed the gradient poorly."]}, "run_times": {"this_property": ["r²SCAN+rVV10 single point with electric field gradients (18 atoms, 75 k-points): 13 s on 16 vCPUs (AMD EPYC).", "r²SCAN+rVV10 single point (18 atoms, 75 k-points): 19 s on 16 vCPUs (AMD EPYC).", "Together these used 8.5 vCPU-minutes."]}}